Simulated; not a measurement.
{"formula": "Nb3Au", "space_group": "Pm-3n", "property": "electron–phonon coupling and superconductivity", "method": {"name": "An attempt at harmonic phonons and their coupling to the electrons by linear response in r²SCAN, without spin–orbit coupling", "program": "dft", "known_error": "In our tests, several metals that have been made had an imaginary phonon in PBEsol, and of the 48 that didn't, three had one in r²SCAN."}, "notes": ["The run wasn't on the structure given, but on the one to which it relaxes again in r²SCAN without moments."], "caution": "The crystal's structure or ground state is in some doubt; see the notes after the results.", "structure": {"cell": {"a": 5.218}, "sites": [["Nb", "6c", 0.25, 0, 0.5], ["Au", "2a", 0, 0, 0]], "relaxed_in": "r²SCAN", "starting_structure": "a measured one from the Crystallography Open Database"}, "values": {"electron_phonon_coupling_lambda": null, "superconducting_temperature_K": null}, "measured": ["The measured superconducting critical temperature is 11.5 K (quoted by Alekseevskiĭ, Soviet Physics Uspekhi, 1968)."], "ground_state": {"method": "r²SCAN", "program": "dft", "energy_above_hull_meV_per_atom": 5, "magnetic_order": "ferromagnetic", "kind_of_order_is_decided_in_this_method": false}, "notes_on_the_results": {"notes": ["No value is given. The ground state has moments, which a run in PBEsol didn't keep, and this calculation is of the crystal without them.", "In r²SCAN it has an imaginary harmonic phonon, of 4.8i meV at q = (0.5, 0, 0) in the reciprocal axes of the cell that is given. The crystal may distort, or be held by its atoms' own motion, or the functional may be wrong. A mode this small can also come from too few k-points. Over the two modes of that frequency, Nb has 67% of the atoms' mean square displacement and Au 33%. Of the mean square motion between Nb and its nearest neighbours (Nb), nearly all is across the bonds. There were 2 runs, in which the phonons' mesh, the k-points and the Fermi surface's mesh stood for supercells of the following widths. At 16, 31 and 83 Å, some phonons came out imaginary between the calculated wavevectors. At 18, 36 and 108 Å, a calculated phonon was imaginary, at 4.8i meV.", "The remaining notes are on the crystal's structure and ground state.", "The magnetic order is undecided, since the lowest states are too close to rank with confidence. DFT often gives a metal weak moments that the real one lacks, so this one's may not be real."]}, "run_times": {"this_property": ["r²SCAN single point, 2 runs (8 atoms): 5 s (54 k-points) and 16 s (686 k-points) on 4 vCPUs (Intel Xeon).", "r²SCAN relaxation (8 atoms, 256 k-points, 4 steps): 9 s on 4 vCPUs (AMD EPYC).", "r²SCAN DFPT electron–phonon coupling with its ground state, Boltzmann resistivity and Eliashberg equations, completed despite an imaginary phonon (8 atoms, 6×6×6 k-mesh, 3×3×3 q-mesh, 16×16×16 fine k- and q-mesh): 6.8 min on 60 vCPUs (AMD EPYC).", "r²SCAN DFPT electron–phonon coupling with its ground state, Boltzmann resistivity and Eliashberg equations, stopped early after an imaginary phonon (8 atoms, 256 k-points, 32-point q-mesh): 1.7 min on 60 vCPUs (AMD EPYC).", "Together these used 8.6 vCPU-hours."]}}